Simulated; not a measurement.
{"formula": "ScCrTaO6", "space_group": "P4_2nm", "property": "refractive index and optical absorption", "method": {"name": "r²SCAN+U by independent particles, moved to HSE06's gap, without excitons, local fields, phonons or spin–orbit coupling", "program": "dft", "known_error": "We have no test on magnets, and in our tests on 54 other crystals with direct gaps over 1.2 eV, it missed the refractive index measured below the gap by 3% on average."}, "notes": ["HSE06 can hold up moments and open a false gap in a compound that is really a metal, as many with one d electron or a mixed valence are.", "The onsets share the error of HSE06's gap. In our tests on 44 magnetic insulators of 3d metals, HSE06 missed the measured gap, mostly an edge of absorption, by 0.7 eV on average, and was usually too wide.", "The remaining notes are on the crystal's structure and ground state.", "r²SCAN+U can choose the wrong magnetic order, or give one to a crystal that really has none."], "caution": "Some of these results are doubtful; see the notes after them.", "structure": {"cell": {"a": 4.648, "c": 9.184}, "sites": [["Sc", "2a", 0, 0, 0], ["Cr", "2a", 0, 0, 0.3294], ["Ta", "2a", 0, 0, 0.662], ["O", "4c", 0.1865, 0.1865, 0.4927], ["O", "4c", 0.2002, 0.2002, 0.1752], ["O", "4c", 0.2104, 0.2104, 0.8201]], "relaxed_in": "r²SCAN+U (U = 1 eV on Cr)", "starting_structure": "a calculated one from the Alexandria database"}, "values": {"refractive_index_at_long_wavelengths": 2.46, "electronic_permittivity": 6.04, "refractive_index_at_589_nm": 2.92, "refractive_index_at_589_nm_by_polarisation": {"across c": 3.01, "along c": 2.72}, "birefringence_at_long_wavelengths": 0.077, "birefringence_at_589_nm": 0.295, "abbe_number": null, "onset_of_direct_absorption_at_1_per_μm_eV": 1.73, "onset_above_band_gap_eV": 0.01, "onset_of_direct_absorption_at_10_per_μm_eV": 2.15, "direct_absorption_at_589_nm_per_μm": 8.0, "efficiency_of_an_ideal_solar_cell_0.5_μm_thick_by_direct_absorption_percent": 28.0}, "ground_state": {"method": "r²SCAN+U", "program": "dft", "energy_above_hull_meV_per_atom": 84, "magnetic_order": "ferromagnetic"}, "notes_on_the_results": {"notes": ["Every transition is moved up by 1.23 eV, which makes the least direct gap 1.72 eV, as in HSE06. That is also its band gap.", "The transition across r²SCAN+U's least direct gap, at Z, is weak: its Kane energy 2|p|²/m is 0.10 eV, as a mean over polarisations (0.14 across c and 0.00 along c). Several states lie at each end, and the Kane energy is summed over those at one end. The first transition at that point whose mean Kane energy is 1 eV or more lies 3.05 eV higher.", "Some polarisation reaches 1 per μm at 1.72 eV, and at 1.82 eV all of them do, a spread of 0.10 eV. By axis, it is first reached at 1.72 eV across c and 1.82 eV along c.", "Up to 9 eV, the mean ε₂, smoothed by 0.1 eV, has peaks of 4.2 at 2.4 eV, 3.5 at 4.9 eV and 7.6 at 7.1 eV.", "Light of 589 nm lies above the direct gap, so the index there is the real part of a complex one, which we haven't tested and which can change fast with the wavelength. The mean index doesn't rise from 656 nm to 486, where it is 2.83 and 2.31, so it has no Abbe number.", "Sunlight (AM1.5G) offers 21.9 mA/cm² above the band gap of 1.72 eV, of which a film 500 nm thick on a mirror, with no reflection at its front, absorbs 21.4. With only the radiative loss of a perfect absorber with that gap, a film's efficiency would be 28.0%. That is as uncertain as the absorption near the edge.", "The shift exceeds the gap that it corrects, so the strength of the absorption near the edge is uncertain. Where that absorption is strong, the index is uncertain too, even at long wavelengths. In a magnet one shift for all transitions is crude, and those within an ion's own shell, which colour many such crystals, are missing.", "The remaining notes are on the crystal's structure and ground state.", "In our tests on oxides of tetravalent or pentavalent Cr, so narrow a gap in r²SCAN with a U was typically a quarter of HSE06's. So it may be several times too narrow, though the only one that we could set against measurement was too wide."]}, "run_times": {"this_property": ["HSE06 single point with band energies (18 atoms, 75 k-points, bands at 5 k-points, spin-polarised): 53 s on 16 vCPUs (AMD EPYC).", "r²SCAN+U single point with independent-particle optics (18 atoms, 196 k-points, 98-point k-mesh for the optics, 153 bands, k·p interpolation between the k-points, spin-polarised): 3.0 min on 4 vCPUs (AMD EPYC).", "r²SCAN+U single point with independent-particle optics (18 atoms, 196 k-points, 1 k-point for the optics, 51 empty bands, spin-polarised): 1.8 min on 4 vCPUs (AMD EPYC).", "Together these used 33 vCPU-minutes."]}}